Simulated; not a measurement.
{"formula": "SrCa3F8", "space_group": "Pm-3m", "property": "lattice thermal conductivity", "of": {"temperature_K": 600}, "method": {"name": "the phonons' Boltzmann equation with three-phonon, four-phonon and isotope scattering, and wave-like tunnelling between branches, on forces from r²SCAN", "program": "The DFT code, phono3py 4.13 and FourPhonon 1.3, with our own scripts for the force constants", "known_error": "In our test of r²SCAN near 300 K on 7 crystals with such strongly damped phonons, it was typically a factor of 1.4 from the measured value, and mostly too low."}, "notes": ["Sr and Ca are ordered here on sites with like surroundings, over which a real sample may mix them at random. The conductivity is the ordered model's. Scattering by disorder is left out, so the disordered alloy's may be several times lower, above all where it mixes unlike masses.", "The conductivity is a mean over directions, for the perfect lattice as it is at 0 K, whether or not that survives to this temperature.", "The force constants were fitted to the forces in 48 randomly displaced supercells, with Born charges found by perturbation theory with r²SCAN.", "The strongest bonds set the cubic forces' share, which says little of a loosely held atom.", "The carriers' medians are weighted by the heat that each mode carries, and that of the free path needn't be the product of the other two. These medians follow whichever modes still carry the heat, so more scattering can raise them.", "Branches are counted from the lowest at each wavevector.", "The phonons' mesh has 729 wavevectors, and a listed mode's share of the heat is that of all its equivalent wavevectors together. The modes nearest Γ also stand for the longer waves that the mesh misses, so their shares, and those of the lowest frequencies, depend on the mesh. The four-phonon rates are sampled at random, so the lifetime and share of a mode that is scattered mostly that way can be far off.", "Tunnelling between branches is in the conductivity, and is left out of the shares of the heat and of the medians.", "Wavevectors q are in the reciprocal axes of the conventional cell.", "The remaining notes are on the crystal's structure and ground state.", "The gap of a halide in r²SCAN is typically 25 to 35% too narrow, by our tests."], "caution": "Some of these results are doubtful; see the notes after them.", "values": {"conductivity_W_per_m_K": 2.9, "isotopically_pure_conductivity_W_per_m_K": 2.9, "conductivity_in_100_nm_grains_W_per_m_K": 2.5, "frequency_below_which_heat_is_carried_in_100_nm_grains_cm-1": {"50%": 93, "90%": 263}, "percent_of_heat_by_the_lowest_three_branches_in_100_nm_grains": 63, "lattice_thermal_diffusivity_mm2_per_s": 1.0, "isochoric_heat_capacity_MJ_per_m3_K": 2.85, "heat_carriers": {"median_free_path_nm": 6.8, "median_speed_km_per_s": 3.1, "median_lifetime_ps": 1.9, "percent_of_heat_capacity_that_carries_half_the_heat": 1.2}, "frequency_below_which_heat_is_carried_cm-1": {"50%": 86, "90%": 252}, "percent_of_heat_by_frequency_cm-1": {"0 to 50": 27, "50 to 100": 34, "100 to 150": 11, "150 to 200": 8, "200 to 250": 9, "250 to 300": 7, "over 300": 3}, "percent_of_heat_by_branch": {"1": 15, "2": 29, "3": 24, "4": 2, "5": 1, "6": 1, "7 to 36": 28}, "modes_that_carry_the_most_heat": [{"branch": 3, "at": "q = (1/9, 0, 0)", "equivalent_wavevectors": 6, "frequency_cm-1": 44, "speed_km_per_s": 6.5, "lifetime_ps": 12, "percent_of_heat": 8.8}, {"branch": 2, "at": "q = (1/9, 1/9, 0)", "equivalent_wavevectors": 12, "frequency_cm-1": 37, "speed_km_per_s": 3.8, "lifetime_ps": 18, "percent_of_heat": 7.5}, {"branch": 3, "at": "q = (1/9, 1/9, 0)", "equivalent_wavevectors": 12, "frequency_cm-1": 58, "speed_km_per_s": 6.0, "lifetime_ps": 4.0, "percent_of_heat": 4.2}, {"branch": 2, "at": "q = (2/9, 1/9, 0)", "equivalent_wavevectors": 24, "frequency_cm-1": 53, "speed_km_per_s": 3.7, "lifetime_ps": 4.8, "percent_of_heat": 3.0}, {"branch": 3, "at": "q = (2/9, 1/9, 0)", "equivalent_wavevectors": 24, "frequency_cm-1": 93, "speed_km_per_s": 5.8, "lifetime_ps": 1.9, "percent_of_heat": 2.9}, {"branch": 2, "at": "q = (2/9, 1/9, 1/9)", "equivalent_wavevectors": 24, "frequency_cm-1": 58, "speed_km_per_s": 3.5, "lifetime_ps": 4.1, "percent_of_heat": 2.2}, {"branch": 2, "at": "q = (1/9, 0, 0)", "equivalent_wavevectors": 6, "frequency_cm-1": 21, "speed_km_per_s": 3.1, "lifetime_ps": 11, "percent_of_heat": 1.9}, {"branch": 1, "at": "q = (1/9, 0, 0)", "equivalent_wavevectors": 6, "frequency_cm-1": 21, "speed_km_per_s": 3.1, "lifetime_ps": 11, "percent_of_heat": 1.9}], "heat_capacity_weighted_anharmonic_linewidth_percent_of_frequency": 7.4, "cubic_forces_at_classical_thermal_displacements_percent_of_harmonic": 28, "four_phonon_percent_of_heat_carrying_phonons_scattering": 17, "tunnelling_percent_of_conductivity": 25}, "structure": {"cell": {"a": 5.531}, "sites": [["Sr", "1a", 0, 0, 0], ["Ca", "3c", 0, 0.5, 0.5], ["F", "8g", 0.2561, 0.2561, 0.2561]], "relaxed_in": "r²SCAN", "starting_structure": "a calculated one from the Alexandria database"}, "ground_state": {"method": "r²SCAN", "program": "dft", "energy_above_hull_meV_per_atom": 13, "magnetic_order": "none"}, "notes_on_the_results": {"notes": ["The conductivity would be 19% higher without four-phonon scattering, and 1% lower in the relaxation-time approximation.", "Our own correction for the longest sound waves, which phono3py's mesh samples poorly, gives 9% of the conductivity.", "The grains' walls are taken to scatter every phonon. The conductivity in grains includes 0.70 W/(m K) of tunnelling, which was calculated again with the walls' scattering added to the modes' widths.", "Tunnelling isn't calculated again for the mean values without four-phonon scattering and with one isotope of each element, but is held at 0.70 W/(m K).", "By the fitted force constants, the lowest optical mode at Γ is 121 cm⁻¹, with 100% of its kinetic energy on F; and the lowest mode of the waves that double the cell, at X, is 83 cm⁻¹, moving the atoms mostly across the wavevector, with 46% of its kinetic energy on Sr, 38% on F and 16% on Ca. A mode can be low because its atoms are heavy, so these shares needn't show which atom is held most loosely.", "At 600 K its phonons are strongly damped. Heat then also shifts their frequencies, which is left out, and can change the value by a third or more.", "A separate calculation of its harmonic spectrum, by frozen waves, found no imaginary mode at its own wavevectors."]}, "run_times": {"this_property": ["Drawing of randomly displaced supercells: 2 s on 4 vCPUs (AMD EPYC).", "r²SCAN single point, 40 runs: from 8 s (36 atoms, 6 k-points) to 19 s (48 atoms, 2×2×2 k-mesh) on 4 vCPUs (AMD EPYC), summing to 8.7 min.", "r²SCAN single point, 12 runs: from 8 s (36 atoms, 18 k-points) to 13 s (60 atoms, 12 k-points) on 16 vCPUs (AMD EPYC), summing to 2.1 min.", "r²SCAN DFPT permittivity and Born charges with their ground state (12 atoms, 54 k-points, further k-points of its own for the field's response): 14 s on 4 vCPUs (AMD EPYC).", "phono3py and FourPhonon, phonon Boltzmann transport with three-phonon scattering and randomly sampled four-phonon processes, after a fit of force constants to given forces (12 atoms, 729 three-phonon q-points): 54 s on 16 vCPUs (AMD EPYC).", "Together these used 84 vCPU-minutes."]}}